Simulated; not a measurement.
{"formula": "Ti3RhC", "space_group": "Imma", "property": "orbital make-up of the electronic states", "method": {"name": "r²SCAN, with Löwdin's projections of the states", "program": "our DFT code", "known_error": "In our tests on 61 crystals, our DFT code and VASP agreed within 0.05 eV on a centre and 1 point on a share nine times in ten, but another choice of orbitals often changes a share by 10 to 60% of itself, and typically moves a centre by 0.1 eV, or by 0.3 for an early metal's d and 0.7 for a metal's p."}, "notes": ["Our DFT code projects the states on free atoms' orbitals, made orthogonal by Löwdin's method, and our own script averages over energy, so counts and shares are approximate.", "A shell's centre is the mean energy of the middle 80% of its filled states, over all its element's atoms, and its marks are the means around their 10% and 90% points. Its count includes its share of the bonds, so a formally empty shell has one too.", "Energies are from the Fermi level, and states are counted down to −12 eV, or −17 for Ti 3d and C 2p. A shell may have gaps between its marks, so its centre is a mean and needn't be a level. Weight in a distant band can pull a mark far out, and the centre too.", "Densities of states are of both spins, and are converged to about 5%, except beside narrow peaks and in dips. Those at the Fermi level are averaged over about 0.1 eV, so beside a steep edge they take in its tail.", "The rest of the states lies in shells that aren't named, such as most elements' outer s, or in no orbital, as between the atoms. Most metals' empty p shells aren't projected on, so their neighbours' counts and shares take in part of that weight."], "structure": {"cell": {"a": 5.863, "b": 8.181, "c": 5.85}, "sites": [["Ti", "4e", 0, 0.25, 0.0909], ["Ti", "8g", 0.25, 0.5493, 0.25], ["Rh", "4e", 0, 0.25, 0.5077], ["C", "4a", 0, 0, 0]], "relaxed_in": "r²SCAN", "starting_structure": "a calculated one from the Open Quantum Materials Database"}, "values": {"filled_shells": {"Ti 3d": {"electrons_per_atom": 2.8, "centre_eV": -2.02, "lower_mark_eV": -4.9, "upper_mark_eV": -0.2}, "Rh 4d": {"electrons_per_atom": 8.3, "centre_eV": -2.77, "lower_mark_eV": -3.6, "upper_mark_eV": -1.7}, "C 2p": {"electrons_per_atom": 3.5, "centre_eV": -3.4, "lower_mark_eV": -4.9, "upper_mark_eV": -1.8}}, "states_at_the_fermi_level_per_eV_per_atom": 0.67, "mean_states_per_eV_per_atom_in_ranges_from_the_fermi_level": {"−1.5 to 0 eV": 0.67, "−0.3 to 0 eV": 1.03, "0 to 0.3 eV": 0.49, "0 to 1.5 eV": 0.76}, "shares_at_the_fermi_level_percent": {"Ti 3d": 72, "Rh 4d": 9, "C 2p": 2, "the rest": 17}, "states_at_the_fermi_level_per_eV_per_atom_of_its_element": {"Ti 3d": 0.8, "Rh 4d": 0.31, "C 2p": 0.063}}, "ground_state": {"method": "r²SCAN", "program": "our DFT code", "energy_above_hull_meV_per_atom": 68, "magnetic_order": "none"}, "notes_on_the_results": {"notes": ["Within 1.5 eV of the Fermi level the density of states, per eV and atom and averaged over about 0.1 eV, is highest (1.21) at −0.30 eV. It stays above half of that from −0.72 to +0.08 eV. Within 1.5 eV of the Fermi level it is lowest (0.18) at −1.45 eV."]}, "run_times": {"this_property": ["Our DFT code, r²SCAN single point with density of states (10 atoms, 9×9×9 k-mesh, 16×16×16 k-mesh for the density of states): 52 s on 16 vCPUs (Intel Xeon)."]}}